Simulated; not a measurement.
{"formula": "La2OSeF2", "space_group": "R-3m", "property": "Bader charges", "method": {"name": "r²SCAN, with Bader's analysis of the density", "program": "our DFT code", "known_error": "In our tests on over 100 crystals, our DFT code's and VASP's mean charges of an element differed by 0.01 e in the median, and by about 0.3 e at most, in perchlorates, where our DFT code's match a calculation with all the electrons."}, "notes": ["Sites are numbered by element in the order of the structure's list, and are given only where an element's atoms differ by 0.05 e or more.", "A Bader charge is not an oxidation state: in a salt it's usually smaller, and in an alloy it also counts how the atoms share the space.", "Our own script averages the atoms' charges, and gives any maximum of the density on a bond between two like atoms of a non-metal or metalloid to those atoms.", "The remaining notes are on the crystal's structure and ground state.", "The gap in r²SCAN is typically 20 to 30% too narrow, by our tests."], "caution": "The crystal's structure or ground state is in some doubt; see the notes after the results.", "structure": {"cell": {"a": 4.154, "c": 44.635}, "sites": [["La", "6c", 0, 0, 0.1332], ["La", "6c", 0, 0, 0.2934], ["O", "6c", 0, 0, 0.1862], ["Se", "6c", 0, 0, 0.4207], ["F", "6c", 0, 0, 0.0358], ["F", "6c", 0, 0, 0.348]], "relaxed_in": "r²SCAN", "starting_structure": "a calculated one from the Open Quantum Materials Database"}, "values": {"mean_charges_e": {"La": 2.14, "O": -1.38, "Se": -1.3, "F": -0.81}, "charges_of_unlike_sites_e": {"La1": 2.04, "La2": 2.25}, "mean_basin_volumes_Å3": {"La": 19.1, "O": 15.9, "Se": 33.0, "F": 12.0}}, "ground_state": {"method": "r²SCAN", "program": "our DFT code", "energy_above_hull_meV_per_atom": 16, "magnetic_order": "none"}, "notes_on_the_results": {"notes": ["The remaining notes are on the crystal's structure and ground state.", "The crystal lies 16 meV per atom above another structure of this formula, one from OQMD in space group P6_3/m."]}, "run_times": {"this_property": ["Our DFT code, r²SCAN single point with Bader charges (12 atoms, 196 k-points): 16 s on 4 vCPUs (AMD EPYC)."]}}